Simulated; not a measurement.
{"formula": "HfBi", "space_group": "Cmcm", "property": "Bader charges", "method": {"name": "r²SCAN, with Bader's analysis of the density", "program": "our DFT code", "known_error": "In our tests on over 100 crystals, our DFT code's and VASP's mean charges of an element differed by 0.01 e in the median, and by about 0.3 e at most, in perchlorates, where our DFT code's match a calculation with all the electrons."}, "notes": ["Sites are numbered by element in the order of the structure's list, and are given only where an element's atoms differ by 0.05 e or more.", "A Bader charge is not an oxidation state: in a salt it's usually smaller, and in an alloy it also counts how the atoms share the space.", "Our own script averages the atoms' charges, and gives any maximum of the density on a bond between two like atoms of a non-metal or metalloid to those atoms.", "Electrons between the atoms, as in an electride, count as an atom's unless the density has a maximum there.", "The values leave out spin–orbit coupling."], "caution": "The crystal's structure or ground state is in some doubt; see the notes after the results.", "structure": {"cell": {"a": 3.823, "b": 10.807, "c": 14.308}, "sites": [["Hf", "4c", 0, 0.1011, 0.25], ["Hf", "8f", 0, 0.4288, 0.11], ["Bi", "4c", 0, 0.8173, 0.25], ["Bi", "8f", 0, 0.141, 0.0501]], "relaxed_in": "r²SCAN", "starting_structure": "a calculated one from the Materials Project"}, "values": {"mean_charges_e": {"Hf": 1.12, "Bi": -1.12}, "charges_of_unlike_sites_e": {"Hf1": 1.04, "Hf2": 1.16, "Bi1": -1.36, "Bi2": -1.0}, "mean_basin_volumes_Å3": {"Hf": 18.3, "Bi": 31.0}}, "ground_state": {"method": "r²SCAN", "program": "our DFT code", "energy_above_hull_meV_per_atom": 0, "magnetic_order": "none"}, "notes_on_the_results": {"notes": ["The remaining notes are on the crystal's structure and ground state.", "Learned potentials relaxed some other structures of this formula and put them higher, and DFT didn't calculate them, so one may still be lower."]}, "run_times": {"this_property": ["Our DFT code, r²SCAN single point with Bader charges (12 atoms, 300 k-points): 27 s on 16 vCPUs (Intel Xeon)."]}}